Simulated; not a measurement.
{"material": "amorphous SiO₂/largely crystalline HfO₂ with an oxide layer of 75% Al and 25% Ho", "family": "dipole layers between amorphous silica and largely crystalline hafnia", "design": {"dopant": "Al", "codopant": "Ho", "share": 25}, "added_cations_1e14_per_cm2": {"Al": 5.44, "Ho": 1.81}, "method": "Learned potentials made this structure. NEP89 quenched the two films, and PET-MAD relaxed them, and then, with every mass set to 25 u, melted the middle of the stack at 5000 K, held it at 3200 K for 4.5 ps, cooled it to 1400 K in 9 ps and then to 100 K, and relaxed it. r²SCAN in our DFT code at 500 eV (PAW, Γ point, dipole correction) then relaxed it for up to 12 steps, towards 0.12 eV/Å. Atoms tagged 0 stayed where the potentials put them, and those tagged 2 moved as one body. The undoped stacks' and crystalline oxides' values were calculated beforehand in our DFT code, with the same PAW files. A threshold shift is the vacuum step of a blank, which is the same stack with a layer of HfO₂, less this stack's. The learned potential is poor for open 4f shells, so it melted Y in place of Ho, and only the DFT relaxation tells the two apart. There Ho is trivalent, with its 4f electrons held in the core, so their levels are left out of the gap.", "check_against_measurements": "This method missed its check: for six elements, differences between mean shifts were 0.32 V off, where 0.25 was allowed and predicting no change gives 0.44. That supports a large change's direction, and not its size. The other quantities are unchecked. Measured with Al alone, in other stacks: +40 mV for each 10¹⁴/cm² (Suarez-Segovia et al., IEEE Electron Device Letters), and +0.12 V for 0.56 nm of its oxide (Zheng et al., IEEE Transactions on Electron Devices, 2022). No measured shift was compared for Ho.", "limits": "There is no silicon channel, gate metal or fixed charge, and the layer was put at the interface by hand. The potentials have no explicit long-range electrostatics. PET-MAD's energies favour large dipoles more than r²SCAN's do, so it probably exaggerates differences between layers. The slab's free faces can set its gap. The melt's height is fixed by an assumed volume for each oxide, which the added thickness mostly repeats.", "note": "This is one small glass. Its step scatters from glass to glass by 0.6 to 1.2 V, depending on the layer, so only the mean of many is a prediction. A state's shares are as our DFT code divides it among the atoms, and another division would give other shares.", "caution": "Some of these results are doubtful; see the notes after them.", "zero_of_the_shifts": "The blank only adds HfO₂ to HfO₂, which should shift nothing, yet its vacuum step lies 0.26 ± 0.05 V from that of the stack with no layer, for an unknown cause. So the zero of these shifts is unsure by about that much, and those from the blank were mostly more negative than the measured ones.", "threshold_shift_of_all_cells_V": {"mean": 0.084, "standard_error": 0.072, "cells": 127, "mean_from_the_stack_with_no_layer": 0.348}, "r2SCAN": {"vacuum_step_hafnia_less_silica_eV": -2.512, "slab_gap_eV": 3.621, "highest_filled_state_shares": {"O": 0.96, "Si": 0.03, "Hf": 0.0, "Al": 0.0, "Ho": 0.01}, "lowest_empty_state_shares": {"O": 0.4, "Si": 0.0, "Hf": 0.6, "Al": 0.0, "Ho": 0.0}, "threshold_shift_V": 1.596, "largest_force_left_eV_per_angstrom": 0.12, "dopants": {"Al": {"effective_coordination_number": 4.24, "oxygen_bond_angstrom": 1.793, "share_of_its_oxygens_on_Si": 0.48, "share_of_its_oxygens_on_Hf": 0.57}, "Ho": {"effective_coordination_number": 4.81, "oxygen_bond_angstrom": 2.254, "share_of_its_oxygens_on_Si": 0.6, "share_of_its_oxygens_on_Hf": 0.5}}, "Si_O_Si_bridges": 39, "oxygens_on_one_Si": 18, "O_O_bonds": 0}, "structure_from_the_learned_potentials": {"cell_angstrom": [10.5, 10.5, 29.0], "elements": "O O O O O O O O O O Si O O Si O Si O Si Si Si O O Si O Si Si O O O O O O O O O Si Si Si Si O O O O Si Si Si Si O O O O O O Si O Si Si Si O Si Si O O O Si O O O O O O O O O Hf O O Hf O O O O Hf Hf O Hf Hf O O O O O O O Hf Hf Hf O O O Hf O O O O Hf O O O O O Hf Hf O O O O Hf O O O Hf Hf O O Hf Hf O O O Hf O Hf O O Hf Hf O Hf O Hf O O O O O Al Ho Al O O O Al O O O Ho O O O Al Al Al O", "tags": "11111101011001100110110011000111111010000000110010101101010001010100000021221212222211112112111112211221111222121222221121212211222221111121221111111111111111111111", "positions_angstrom": [[5.318, 5.026, 15.72], [5.822, 0.855, 13.326], [9.536, 10.324, 10.948], [1.376, 0.492, 10.025], [9.964, 5.194, 11.193], [2.297, 8.711, 15.038], [4.453, 9.65, 6.847], [2.176, 3.953, 13.917], [8.537, 1.467, 6.398], [8.365, 7.184, 10.67], [4.901, 6.179, 12.481], [7.376, 3.233, 5.085], [0.946, 4.693, 7.087], [5.399, 4.064, 14.449], [5.678, 0.282, 10.717], [6.876, 3.673, 9.009], [5.668, 2.308, 6.61], [9.981, 8.135, 17.237], [1.299, 2.106, 10.332], [7.638, 4.477, 6.126], [7.565, 4.694, 10.06], [6.991, 2.108, 9.425], [7.037, 1.801, 5.87], [3.736, 7.984, 8.906], [2.724, 2.639, 14.72], [10.449, 10.294, 9.593], [4.227, 7.091, 6.499], [0.634, 2.072, 6.679], [2.06, 8.692, 6.98], [10.268, 7.934, 15.668], [10.258, 1.522, 13.087], [4.367, 6.241, 10.91], [7.975, 1.805, 12.001], [10.187, 2.385, 10.754], [1.141, 6.58, 13.995], [10.15, 5.696, 7.111], [7.082, 7.8, 11.446], [1.544, 3.213, 7.416], [5.978, 0.838, 9.257], [6.539, 0.26, 5.493], [0.088, 8.867, 8.813], [5.784, 6.479, 8.476], [7.687, 3.846, 7.624], [4.573, 2.698, 7.736], [5.696, 10.147, 12.187], [4.907, 7.163, 9.672], [0.469, 8.68, 7.231], [9.09, 5.178, 5.986], [4.325, 9.44, 12.589], [5.279, 3.87, 8.651], [6.834, 3.376, 14.292], [10.352, 9.984, 6.455], [5.967, 8.179, 10.325], [9.428, 1.273, 11.686], [9.738, 0.863, 8.585], [0.864, 8.108, 14.445], [5.798, 6.813, 6.868], [8.891, 5.7, 10.131], [4.536, 1.378, 8.692], [9.944, 0.983, 6.985], [3.575, 8.362, 7.317], [7.065, 9.202, 12.304], [6.461, 5.6, 6.039], [2.034, 2.774, 11.56], [6.073, 9.755, 6.71], [4.395, 2.67, 14.733], [9.519, 5.755, 8.604], [6.605, 8.215, 6.558], [3.15, 3.108, 7.075], [6.627, 10.364, 8.126], [1.504, 2.949, 9.004], [10.481, 7.232, 6.714], [4.677, 1.23, 22.097], [2.267, 3.197, 16.187], [1.175, 7.951, 23.487], [1.172, 9.205, 21.904], [7.03, 7.935, 19.485], [6.424, 5.366, 22.387], [4.079, 7.005, 13.579], [1.177, 6.479, 22.099], [6.423, 3.992, 23.857], [8.171, 9.207, 21.904], [9.924, 5.368, 22.387], [4.677, 2.699, 23.489], [2.85, 6.209, 16.477], [1.162, 4.265, 19.747], [9.429, 4.631, 16.996], [8.014, 0.976, 18.928], [8.174, 6.482, 22.097], [6.477, 5.424, 20.365], [4.895, 4.649, 13.035], [1.178, 3.954, 21.907], [2.903, 7.774, 20.014], [9.21, 6.713, 17.659], [1.203, 8.72, 19.95], [1.568, 5.212, 15.427], [8.706, 0.784, 16.708], [2.926, 1.552, 23.914], [2.924, 3.993, 23.865], [10.209, 10.475, 20.185], [8.336, 9.543, 19.738], [9.92, 1.553, 23.914], [2.926, 6.803, 23.915], [6.062, 2.694, 19.498], [2.359, 2.645, 19.449], [5.483, 0.818, 15.454], [2.936, 5.102, 20.304], [6.424, 9.243, 23.862], [8.175, 1.235, 22.088], [4.675, 6.482, 22.095], [2.335, 10.459, 20.145], [9.922, 0.117, 22.388], [4.804, 4.434, 19.729], [6.423, 6.8, 23.914], [9.924, 6.803, 23.913], [4.681, 9.206, 21.902], [4.672, 3.954, 21.906], [2.924, 0.117, 22.387], [6.592, 0.327, 17.062], [8.026, 4.633, 18.558], [1.174, 1.23, 22.104], [4.836, 8.054, 19.738], [4.676, 7.951, 23.487], [4.219, 1.303, 17.187], [2.925, 9.244, 23.856], [8.175, 2.701, 23.483], [5.706, 0.807, 18.736], [4.042, 3.926, 17.941], [8.175, 3.959, 21.901], [6.429, 1.55, 23.912], [8.174, 7.951, 23.488], [9.923, 3.994, 23.858], [6.427, 0.114, 22.386], [10.318, 2.596, 19.781], [6.366, 10.249, 20.306], [8.319, 2.877, 19.517], [8.296, 6.368, 19.634], [8.934, 2.7, 17.357], [1.175, 2.703, 23.491], [4.525, 9.492, 18.478], [2.926, 5.365, 22.392], [9.92, 9.244, 23.859], [9.678, 7.945, 19.97], [7.618, 1.005, 15.019], [10.298, 0.412, 15.714], [10.112, 4.608, 15.177], [3.824, 8.644, 14.051], [2.771, 9.823, 16.996], [7.274, 1.887, 13.53], [8.944, 9.35, 17.656], [1.633, 1.002, 17.805], [4.859, 6.307, 18.573], [4.296, 5.49, 17.065], [0.947, 8.54, 17.891], [0.713, 4.713, 17.767], [9.946, 5.286, 20.312], [0.412, 3.867, 12.487], [6.469, 6.652, 12.423], [0.43, 9.298, 13.469], [2.207, 1.157, 14.441], [0.586, 0.411, 14.166], [1.138, 1.22, 19.561], [2.867, 2.442, 17.702], [4.587, 9.626, 15.368]]}, "structure_after_r2SCAN": {"cell_angstrom": [10.5, 10.5, 29.0], "elements": "O O O O O O O O O O Si O O Si O Si O Si Si Si O O Si O Si Si O O O O O O O O O Si Si Si Si O O O O Si Si Si Si O O O O O O Si O Si Si Si O Si Si O O O Si O O O O O O O O O Hf O O Hf O O O O Hf Hf O Hf Hf O O O O O O O Hf Hf Hf O O O Hf O O O O Hf O O O O O Hf Hf O O O O Hf O O O Hf Hf O O Hf Hf O O O Hf O Hf O O Hf Hf O Hf O Hf O O O O O Al Ho Al O O O Al O O O Ho O O O Al Al Al O", "tags": "11111101011001100110110011000111111010000000110010101101010001010100000021221212222211112112111112211221111222121222221121212211222221111121221111111111111111111111", "positions_angstrom": [[5.283, 4.767, 15.694], [5.911, 0.662, 13.351], [9.592, 10.268, 10.944], [1.413, 0.466, 9.979], [10.006, 5.108, 11.181], [2.388, 8.378, 15.033], [4.453, 9.65, 6.847], [2.276, 3.648, 13.936], [8.537, 1.467, 6.398], [8.405, 7.123, 10.675], [4.95, 5.985, 12.427], [7.376, 3.233, 5.085], [0.946, 4.693, 7.087], [5.434, 3.83, 14.412], [5.721, 0.23, 10.719], [6.876, 3.673, 9.009], [5.668, 2.308, 6.61], [10.126, 7.695, 17.226], [1.365, 2.069, 10.309], [7.638, 4.477, 6.126], [7.579, 4.672, 10.067], [6.981, 2.11, 9.448], [7.037, 1.801, 5.87], [3.736, 7.984, 8.906], [2.812, 2.309, 14.698], [10.468, 10.289, 9.572], [4.227, 7.091, 6.499], [0.634, 2.072, 6.679], [2.06, 8.692, 6.98], [10.388, 7.56, 15.651], [10.409, 1.307, 13.106], [4.385, 6.122, 10.872], [8.088, 1.726, 12.072], [10.268, 2.326, 10.819], [1.248, 6.226, 13.976], [10.15, 5.696, 7.111], [7.102, 7.684, 11.438], [1.544, 3.213, 7.416], [5.978, 0.838, 9.257], [6.539, 0.26, 5.493], [0.088, 8.867, 8.813], [5.784, 6.479, 8.476], [7.687, 3.846, 7.624], [4.573, 2.698, 7.736], [5.737, 10.014, 12.153], [4.887, 7.119, 9.667], [0.469, 8.68, 7.231], [9.09, 5.178, 5.986], [4.37, 9.296, 12.566], [5.279, 3.87, 8.651], [6.906, 3.218, 14.303], [10.352, 9.984, 6.455], [5.952, 8.103, 10.367], [9.529, 1.184, 11.733], [9.738, 0.863, 8.585], [0.97, 7.766, 14.418], [5.798, 6.813, 6.868], [8.927, 5.644, 10.132], [4.536, 1.378, 8.692], [9.944, 0.983, 6.985], [3.575, 8.362, 7.317], [7.107, 9.078, 12.305], [6.461, 5.6, 6.039], [2.129, 2.737, 11.518], [6.073, 9.755, 6.71], [4.482, 2.4, 14.719], [9.519, 5.755, 8.604], [6.605, 8.215, 6.558], [3.15, 3.108, 7.075], [6.627, 10.364, 8.126], [1.504, 2.949, 9.004], [10.481, 7.232, 6.714], [4.818, 0.681, 22.109], [2.349, 2.798, 16.188], [1.316, 7.402, 23.498], [1.313, 8.656, 21.915], [7.173, 7.435, 19.491], [6.565, 4.817, 22.398], [4.113, 6.794, 13.525], [1.318, 5.93, 22.111], [6.564, 3.443, 23.868], [8.312, 8.658, 21.916], [10.066, 4.819, 22.398], [4.818, 2.15, 23.5], [2.859, 5.837, 16.609], [1.284, 3.744, 19.756], [9.541, 4.191, 16.989], [8.127, 0.478, 18.915], [8.315, 5.933, 22.108], [6.622, 4.909, 20.379], [4.968, 4.445, 12.99], [1.319, 3.404, 21.918], [3.062, 7.287, 20.06], [9.387, 6.261, 17.658], [1.352, 8.21, 19.943], [1.661, 4.87, 15.436], [8.799, 0.35, 16.681], [3.068, 1.003, 23.926], [3.065, 3.444, 23.877], [10.343, 9.966, 20.2], [8.48, 9.047, 19.725], [10.061, 1.004, 23.926], [3.068, 6.254, 23.926], [6.197, 2.206, 19.463], [2.489, 2.142, 19.437], [5.576, 0.515, 15.451], [3.065, 4.578, 20.322], [6.565, 8.694, 23.874], [8.316, 0.686, 22.1], [4.816, 5.932, 22.107], [2.452, 9.953, 20.128], [10.063, -0.432, 22.399], [4.943, 3.944, 19.721], [6.564, 6.252, 23.925], [10.066, 6.254, 23.924], [4.822, 8.657, 21.913], [4.813, 3.405, 21.917], [3.065, -0.432, 22.398], [6.696, -0.15, 17.013], [8.138, 4.178, 18.534], [1.315, 0.681, 22.115], [4.985, 7.607, 19.746], [4.817, 7.402, 23.498], [4.355, 0.898, 17.208], [3.066, 8.695, 23.867], [8.316, 2.152, 23.494], [5.845, 0.308, 18.707], [4.138, 3.499, 17.938], [8.316, 3.41, 21.912], [6.57, 1.001, 23.923], [8.315, 7.402, 23.499], [10.064, 3.446, 23.87], [6.568, -0.435, 22.398], [10.444, 2.072, 19.784], [6.489, 9.736, 20.298], [8.45, 2.392, 19.457], [8.436, 5.874, 19.642], [9.062, 2.24, 17.378], [1.316, 2.154, 23.502], [4.645, 9.014, 18.452], [3.067, 4.816, 22.403], [10.061, 8.695, 23.871], [9.822, 7.447, 19.971], [7.695, 0.83, 15.06], [10.362, 0.036, 15.651], [10.222, 4.273, 15.178], [3.885, 8.429, 13.988], [2.919, 9.383, 16.991], [7.346, 1.72, 13.574], [9.075, 8.892, 17.654], [1.764, 0.534, 17.768], [4.983, 5.846, 18.614], [4.333, 5.1, 17.113], [1.089, 8.103, 17.888], [0.794, 4.21, 17.815], [10.065, 4.752, 20.33], [0.527, 3.816, 12.452], [6.501, 6.503, 12.388], [0.542, 8.962, 13.445], [2.32, 0.824, 14.397], [0.688, 0.094, 14.115], [1.269, 0.715, 19.528], [2.968, 2.003, 17.676], [4.662, 9.337, 15.336]]}, "notes_on_the_results": {"known_limit": "Where our DFT code holds a lanthanide's 4f shell in the core, it uses pslibrary's PAW files with an added f projector. That projector was set by agreement with VASP, so a repeat in VASP isn't wholly independent. "}, "run_times": ["melt and quench of 2 cells with the learned potential PET-MAD, 64 runs (164 atoms): 3,241 to 6,886 s each on 4 vCPUs (AMD EPYC, Intel Xeon).", "r²SCAN relaxation in our DFT code, 128 runs (164 atoms): 120 to 968 s each on 16 vCPUs (AMD EPYC, Intel Xeon).", "HSE06 single point in our DFT code, 4 runs (164 atoms): 566 to 756 s each on 16 vCPUs (AMD EPYC, Intel Xeon)."]}